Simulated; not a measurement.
{"material": "amorphous Sb₃₃As₁₉Te₄₈", "family": "selector and phase-change alloys", "design": {"base": "Te", "second": "Sb", "second_percent": 33, "third": "As", "third_percent": 19, "fourth": null, "fourth_percent": 0}, "nominal_atomic_percent": {"As": 19.0, "Sb": 33.0, "Te": 48.0}, "method": "One cell of this glass, which learned potentials quenched from the melt and DFT then relaxed. One cell's values scatter about the glass's. The melts were cooled under a load, which was chosen to bring six trial glasses near their measured densities. So fast a quench leaves more disorder than a real glass has, and the composition may really crystallise or unmix. The cells were relaxed in r²SCAN+rVV10 at one k-point, without spin, first by VASP and then more tightly by our DFT code, which moved this cell's atoms by up to 0.34 Å. The density, the neighbours, the spectrum and HSE06's levels are our DFT code's, of the cells as it left them. The moduli, the formation energy and any dielectric constant are VASP's, of the cells as VASP had left them. A cell counts as relaxed if no force is over 0.15 eV/Å. A learned potential proposes how the ions follow a strain or a field, and directions in which it slides are pinned. That can leave one cell's modulus a fifth too high. The moduli are Voigt's averages, an upper bound. Neighbours are counted within 0.4 Å of the sum of their covalent radii but not across four-membered rings, and their means are over the atoms. The mean bond length averages each kind of bond's median. The formation energy is from the elements' crystals and molecules, whose runs had their own cutoff and k-meshes, with no correction. The electrons' responses are plain r²SCAN's. The spectrum is our DFT code's, of independent electrons on a 2×2×2 mesh, with the empty bands raised by HSE06's shift. Tauc's line is fitted where α is 100,000 to 400,000 per cm. The index is at 1550 nm, from that spectrum alone. The index leaves out the defects' absorption, below the Tauc gap or under 0.25 eV in r²SCAN. From that cut up to the foot of the range of Tauc's fit, or to 0.2 eV above the cut if that is higher, ε₂ is capped by a curve of Tauc's form, (1 − cut/E)², which is scaled to meet the spectrum there, so that ε₂ falls to zero with no step. That shape is a choice. The cut, and the share of ε₂ that the cap keeps, are the whole glass's. A nearly gapless cell's index can be a fifth from the others'. In plain r²SCAN this cell's gap is 0.33 eV at Γ, but 0.02 eV on the spectrum's mesh, so a gap at Γ overstates its band gap.", "check_against_measurements": {"summary": "Against measurements on chalcogenide films and glasses, this method's mean error, and its root-mean-square error in a change, were: density 3% low and 4% (32 cases, and 1 with no value); Young's modulus 14% low and 20% (32 cases); index 7% high and 11% (18 cases); dielectric constant κ 4% high and 24% (8 cases, and 2 with no value); Tauc gap 22% low and 29% (27 cases). Over amorphous materials of all sorts, they were 1% high and 2% for 50 bond lengths, and 1% high and 13% for 53 coordination numbers. Between like materials the Tauc gap did no better than predicting no change. There were too few cases to judge dielectric constant κ. No formation energy or thermal conductivity was compared. The check didn't have the cap on the spectrum, or our DFT code's relaxation, spectra and levels, so the errors with those are untested.", "properties": {"density": {"bar": "met", "least_change_taken_as_resolved": "10%"}, "Young's modulus": {"bar": "missed, with an error in a change of 20%, against a bar of 13% and 44% for predicting no change", "least_change_taken_as_resolved": "22%"}, "refractive index": {"bar": "missed, with an error in a change of 11%, against a bar of 3.5% and 22% for predicting no change", "least_change_taken_as_resolved": "13%"}, "mean bond length": {"bar": "missed, with an error in a change of 2.7% among films, against a bar of 2% and 22% for predicting no change", "least_change_taken_as_resolved": "4%"}, "mean coordination number": {"bar": "missed, with an error in a change of 13% (15% among films), against a bar of 10% and 69% for predicting no change", "least_change_taken_as_resolved": "17%"}}, "failed": {"Tauc gap, between like materials": "an error in a change of 29%, against a bar of 9% and 24% for predicting no change"}}, "atoms_in_the_cell": {"As": 19, "Sb": 33, "Te": 48}, "density_g_per_cm3": 5.844, "youngs_modulus_gpa": null, "mean_coordination": 2.72, "mean_bond_length_angstrom": 2.813, "formation_energy_ev_per_atom": 0.042, "refractive_index": 5.269, "bulk_modulus_gpa": null, "shear_modulus_gpa": null, "hse06_gap_between_levels_at_gamma_ev": 0.484, "failures": ["It gave no response to a field. As VASP had left it, its ε∞ was very uneven or far too large, as a level in the gap can make it, and is left out."], "structure_from_the_learned_potential": {"cubic_cell_side_angstrom": 14.647, "positions_angstrom": {"As": [[7.219, 6.251, 6.102], [2.508, 2.037, 13.584], [1.511, 11.079, 4.508], [2.502, 5.993, 11.266], [1.997, 2.942, 1.168], [8.657, 8.787, 8.522], [11.085, 1.237, 4.968], [6.722, 14.234, 9.824], [4.73, 13.232, 8.8], [6.295, 13.068, 6.828], [5.0, 5.296, 5.602], [1.374, 8.948, 3.165], [7.44, 0.503, 7.617], [12.073, 13.309, 10.221], [14.235, 12.774, 9.078], [10.668, 6.455, 10.023], [8.979, 12.985, 5.014], [13.012, 0.77, 11.281], [12.094, 2.828, 3.42]], "Sb": [[10.038, 8.078, 0.066], [1.766, 7.27, 6.714], [11.568, 0.332, 13.751], [2.822, 13.555, 11.46], [5.464, 6.923, 13.776], [8.226, 10.616, 3.931], [7.089, 0.023, 3.103], [3.858, 2.229, 2.934], [10.453, 11.876, 6.986], [2.245, 2.653, 6.685], [9.256, 5.894, 12.856], [3.022, 5.414, 0.988], [11.128, 8.979, 10.848], [13.274, 0.376, 6.255], [13.919, 4.351, 0.497], [1.966, 10.499, 14.392], [2.68, 12.926, 1.179], [0.503, 8.679, 10.253], [4.734, 14.485, 5.12], [9.592, 12.108, 0.245], [5.287, 10.79, 9.822], [13.509, 5.241, 4.61], [8.03, 1.643, 12.996], [3.792, 7.505, 4.6], [6.319, 4.762, 10.259], [12.746, 5.262, 11.257], [5.803, 4.577, 3.096], [11.161, 13.602, 3.487], [9.811, 3.588, 1.966], [11.887, 2.764, 9.8], [3.843, 5.583, 8.934], [12.063, 7.056, 7.706], [0.192, 12.548, 2.655]], "Te": [[11.072, 4.876, 6.106], [2.017, 5.183, 3.714], [12.964, 9.865, 8.805], [9.865, 8.867, 6.199], [2.09, 14.456, 6.683], [2.841, 2.986, 9.42], [7.03, 7.342, 11.382], [0.32, 3.121, 12.619], [10.626, 10.383, 2.385], [12.871, 12.015, 5.482], [3.952, 11.738, 3.817], [0.84, 6.643, 14.333], [14.094, 3.176, 6.972], [9.16, 2.91, 10.677], [6.757, 12.102, 1.889], [14.273, 9.883, 1.364], [9.557, 0.534, 1.411], [0.501, 0.559, 9.651], [7.987, 3.152, 4.186], [6.821, 7.477, 3.055], [3.621, 9.032, 1.445], [13.39, 1.215, 1.784], [5.66, 1.408, 11.36], [8.799, 10.157, 12.928], [9.862, 6.506, 2.732], [5.486, 1.009, 0.991], [3.397, 8.372, 11.907], [14.053, 8.115, 5.329], [2.26, 9.6, 8.157], [4.148, 4.515, 12.69], [5.626, 2.158, 6.709], [1.174, 14.333, 13.785], [8.163, 11.259, 9.301], [9.355, 13.912, 12.208], [6.145, 7.988, 7.798], [7.319, 8.87, 0.585], [10.887, 14.548, 8.246], [0.67, 11.656, 11.224], [5.247, 9.919, 5.881], [11.397, 3.976, 13.789], [8.063, 4.661, 8.01], [4.875, 11.773, 12.498], [7.308, 4.655, 14.546], [14.523, 5.999, 9.033], [0.635, 0.616, 4.04], [12.943, 8.291, 12.847], [12.365, 12.294, 13.971], [12.646, 6.611, 2.161]]}}, "structure_relaxed_by_dft": {"cubic_cell_side_angstrom": 14.868, "positions_angstrom": {"As": [[7.287, 6.298, 6.257], [2.488, 2.113, 13.666], [1.397, 11.32, 4.441], [2.648, 5.989, 11.382], [2.043, 2.94, 1.121], [8.689, 8.916, 8.685], [11.179, 1.305, 5.052], [6.784, 14.406, 9.891], [4.736, 13.48, 8.868], [6.239, 13.323, 6.826], [5.066, 5.422, 5.529], [1.409, 9.17, 3.092], [7.49, 0.459, 7.667], [12.283, 13.313, 10.381], [14.394, 12.79, 9.134], [10.877, 6.745, 10.613], [9.12, 13.271, 5.06], [13.346, 0.394, 11.608], [12.149, 2.852, 3.421]], "Sb": [[10.249, 8.138, 0.056], [1.88, 7.115, 6.985], [11.666, 0.305, 13.846], [2.709, 13.814, 11.49], [5.607, 6.934, 14.029], [8.337, 10.96, 3.913], [7.146, 0.078, 3.073], [4.08, 2.471, 2.779], [10.577, 12.056, 6.989], [2.407, 2.651, 6.797], [9.44, 6.08, 12.989], [2.97, 5.446, 1.001], [11.289, 9.41, 10.967], [13.415, 0.446, 6.285], [14.138, 4.461, 0.619], [2.063, 10.645, 14.471], [2.733, 13.107, 1.061], [0.644, 8.924, 10.364], [4.745, 14.848, 5.161], [9.713, 12.19, 0.204], [5.22, 10.993, 9.88], [13.693, 5.05, 4.723], [8.166, 1.691, 13.036], [3.678, 7.64, 4.739], [6.542, 4.727, 10.515], [13.116, 6.078, 11.935], [6.059, 4.852, 2.98], [11.256, 13.934, 3.529], [9.922, 3.628, 1.923], [12.192, 2.276, 10.069], [4.083, 5.466, 9.154], [12.4, 7.039, 7.947], [0.211, 12.752, 2.485]], "Te": [[11.319, 4.873, 6.466], [1.899, 5.215, 3.687], [13.253, 9.971, 8.875], [10.037, 9.27, 6.408], [2.185, 14.703, 6.767], [2.795, 2.978, 9.574], [7.145, 7.396, 11.654], [0.201, 3.122, 12.916], [10.745, 10.639, 2.418], [13.042, 12.245, 5.68], [3.888, 11.974, 3.956], [0.827, 6.701, 14.534], [14.481, 3.223, 7.028], [9.673, 3.145, 11.0], [6.766, 12.335, 1.959], [14.543, 10.06, 1.232], [9.617, 0.419, 1.47], [0.578, 0.37, 9.528], [8.086, 3.289, 4.166], [6.871, 7.654, 3.113], [3.535, 9.169, 1.512], [13.561, 1.29, 1.843], [5.834, 1.435, 11.411], [9.016, 10.169, 13.125], [10.229, 6.429, 2.788], [5.572, 1.056, 0.909], [3.469, 8.388, 12.011], [14.276, 7.823, 5.732], [2.309, 9.626, 8.146], [4.255, 4.545, 12.944], [5.714, 2.196, 6.824], [1.242, 14.548, 13.959], [8.084, 11.363, 9.459], [9.415, 14.119, 12.374], [6.263, 8.125, 7.873], [7.524, 8.847, 0.662], [11.133, 0.025, 8.609], [0.63, 11.816, 11.367], [5.111, 10.09, 5.835], [11.677, 4.244, 14.126], [8.227, 4.734, 8.184], [4.777, 11.966, 12.558], [7.329, 4.665, 0.044], [14.677, 6.067, 9.477], [0.492, 0.595, 4.066], [13.201, 8.784, 12.964], [12.477, 12.5, 14.249], [12.918, 6.821, 2.327]]}}, "structure_as_vasp_had_left_it": {"cubic_cell_side_angstrom": 14.863, "positions_angstrom": {"As": [[7.279, 6.318, 6.254], [2.492, 2.119, 13.673], [1.362, 11.231, 4.365], [2.614, 5.948, 11.403], [2.04, 2.926, 1.142], [8.671, 8.91, 8.704], [11.201, 1.313, 5.077], [6.783, 14.416, 9.93], [4.729, 13.493, 8.903], [6.249, 13.307, 6.864], [5.048, 5.445, 5.54], [1.401, 9.129, 2.93], [7.491, 0.462, 7.697], [12.24, 13.353, 10.421], [14.349, 12.78, 9.18], [10.786, 6.709, 10.46], [9.134, 13.263, 5.095], [13.329, 0.447, 11.619], [12.163, 2.869, 3.442]], "Sb": [[10.242, 8.126, 0.079], [1.864, 7.184, 6.916], [11.674, 0.329, 13.881], [2.657, 13.847, 11.481], [5.59, 6.974, 14.013], [8.345, 10.945, 3.937], [7.168, 0.088, 3.095], [4.089, 2.446, 2.795], [10.59, 12.047, 7.031], [2.403, 2.611, 6.799], [9.405, 6.067, 12.985], [2.997, 5.423, 1.049], [11.309, 9.326, 11.013], [13.444, 0.446, 6.303], [14.15, 4.442, 0.565], [2.19, 10.699, 14.35], [2.711, 13.155, 1.044], [0.648, 8.896, 10.342], [4.753, 14.817, 5.169], [9.707, 12.209, 0.212], [5.21, 10.994, 9.914], [13.696, 5.066, 4.728], [8.151, 1.725, 13.098], [3.705, 7.668, 4.682], [6.512, 4.738, 10.509], [12.998, 5.839, 11.723], [6.043, 4.854, 3.011], [11.285, 13.917, 3.568], [9.917, 3.648, 1.952], [12.17, 2.338, 10.077], [4.037, 5.453, 9.153], [12.377, 7.074, 7.907], [0.177, 12.707, 2.432]], "Te": [[11.305, 4.878, 6.47], [1.913, 5.167, 3.733], [13.219, 9.982, 8.905], [10.036, 9.236, 6.428], [2.19, 14.649, 6.763], [2.811, 2.926, 9.582], [7.136, 7.423, 11.637], [0.257, 3.198, 12.83], [10.754, 10.637, 2.422], [13.04, 12.216, 5.683], [3.848, 11.957, 3.924], [0.869, 6.733, 14.602], [14.468, 3.197, 7.053], [9.643, 3.174, 11.009], [6.775, 12.334, 1.983], [14.565, 10.094, 1.081], [9.636, 0.433, 1.501], [0.599, 0.353, 9.567], [8.067, 3.287, 4.199], [6.924, 7.667, 3.127], [3.604, 9.204, 1.435], [13.572, 1.297, 1.863], [5.83, 1.463, 11.445], [9.013, 10.178, 13.127], [10.231, 6.458, 2.813], [5.603, 1.051, 0.906], [3.461, 8.363, 11.973], [14.265, 7.896, 5.659], [2.304, 9.681, 8.135], [4.265, 4.545, 12.969], [5.709, 2.184, 6.816], [1.179, 14.587, 13.958], [8.092, 11.367, 9.483], [9.412, 14.151, 12.398], [6.242, 8.14, 7.875], [7.521, 8.88, 0.658], [11.127, 0.049, 8.603], [0.615, 11.795, 11.402], [5.1, 10.111, 5.806], [11.628, 4.235, 14.163], [8.191, 4.716, 8.168], [4.776, 11.963, 12.602], [7.362, 4.699, 0.019], [14.727, 6.094, 9.388], [0.513, 0.562, 4.082], [13.213, 8.441, 12.948], [12.471, 12.492, 14.205], [12.938, 6.786, 2.316]]}}, "notes_on_the_results": {"why_null": "Values of youngs_modulus_gpa, bulk_modulus_gpa and shear_modulus_gpa that aren't known to be sound are left out."}, "run_times": ["melt and quench on a learned NEP in LAMMPS, and an anneal on PET-MAD-S 1.6, 6 runs (100 atoms): 931 to 1,279 s each on 4 vCPUs (AMD EPYC).", "r²SCAN+rVV10 relaxation in our DFT code, 6 runs (100 atoms): 86 to 245 s each on 8 vCPUs (AMD EPYC).", "r²SCAN optical spectrum and HSE06 levels in our DFT code, 6 runs (100 atoms): 139 to 229 s each on 16 vCPUs (AMD EPYC, Intel Xeon)."]}